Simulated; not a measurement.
{"film": "amorphous In₂O₃", "defect": "an oxygen vacancy", "method": "Plane-wave PAW DFT in VASP 6.6.1, with the potentials In_d, Ga_d_GW, Zn, O and H, at 450 eV, in a periodic amorphous cell of about 72 metal atoms, made self-consistent at the one k-point (¼, ¼, ¼). Each run begins with a rough one in PBEsol, which in a charged cell gives a BRMIX warning, as it starts from neutral atoms. Every run is a single point at a structure that r²SCAN relaxed in our DFT code, in a cell that a learned potential had quenched. A defect's structure is a minimum from a search about one site. It needn't be the lowest there, nor its charge the stable one. The cell has one defect for about 100 O, and a uniform background cancels any charge. Its O are matched to the perfect film's by the least movement, which also names any vacant site, and a distance from the defect is from the nearest of that site and its H. r²SCAN and LAK are meta-GGAs, and HSE06 is a screened hybrid. A shift is a core electron's binding energy, as XPS sees it, less its element's mean in the perfect cell. An initial-state shift has no hole, and is that of the depth of r²SCAN's 1s level, for the metals too. A shift with the hole comes from the cost in total energy of taking an electron from one atom's O 1s, In 3d, Ga 2p or Zn 2p shell and out of the cell, while the valence electrons relax, without spin, and the atoms and the other core electrons are held. That cost less the 1s level's depth is set against its mean over eight O, or two atoms of that metal, drawn at random from the perfect cell, and the difference is added to the initial-state shift. A defect's cell is aligned with the perfect one on the levels of the half of the atoms that lie furthest from the defect. The atoms described are any hydroxyl's O, the nearest metal to any H on metal and, where electrons are trapped, the nearby metal or pair of metals whose spheres gain most s electrons in r²SCAN. Beside an H, those must also match the metals that hold the electrons in our DFT code. If that leaves no O or no metal, the most changed one is added, which is that within 4 Å whose 1s level the defect moves most, up or down. In, Ga and Zn count as bonded to O within 2.65, 2.35 and 2.5 Å, and to H within 2.45, 2.2 and 2.25, and H to O within 1.3.", "film's_making": "The film is modelled by 7 cubic, periodic and stoichiometric cells of 180 atoms, with no surface and no hydrogen of their own. A learned potential cooled each from a melt, at 30 K/ps from 1,900 to 700 K, at no pressure. Most compositions were cooled more slowly, but those like this one then tend to crystallise. 5 more of this film's cells were dropped for beginning to crystallise. r²SCAN relaxed the cells to zero pressure, though a cube keeps a shear stress of about 1 GPa, and aged them: it put a vacancy (neutral, and +2) or a proton at each O, or a hydride beside each metal atom, relaxed, undid that and relaxed again, and kept any form that was over 0.04 eV lower with no O–O or metal–metal bond. A wider search can still find lower ones. A sputtered or ALD film isn't made so, and its structure may differ.", "known_errors": "An initial-state shift can have the wrong sign beside a defect: in our first 450 or so defects, r²SCAN's hole added 0.4 to 1.0 eV at a hydroxyl, and took 0.3 to 1.0 eV from a metal with trapped electrons, 0.2 ± 0.1 from a hydride's metal and 0.1 ± 0.2 from an O beside a vacancy. Beside a charged defect that was alone, with no free carriers, the shifts would be roughly 0.2 eV higher for each positive charge and lower for each negative one, which can be 100% of them, and that isn't added. The few drawn atoms leave the zero of the shifts with a hole unsure by about 0.04 eV, or 8% of a shift of 0.5 eV. In five defects' cells, a cutoff of 600 eV or four k-points moved r²SCAN's shifts by at most 0.01 eV, or 2% of their mean size. Between gases, such shifts were within about 5% of those of PySCF with all electrons, though each metal had only two or three gases. No larger cell was tried, and no second code has repeated a film.", "lab_check": "Against hydroxyls' measured O 1s shifts in eight crystalline hydroxides and oxyhydroxides, r²SCAN's were 14% (0.16 eV) off on average, mostly too small, which passes our bar of 25%. LAK's and HSE06's were 12% off. In amorphous InGaZnO₄, ZnGa₂O₄ and ZnAl₂O₄, seven separations of O 1s from a metal's line, less the same in that metal's own oxide, were 92% (0.23 eV) off in r²SCAN, which misses that bar, though the sources themselves scatter by 0.1 to 0.3 eV. The shifts of metal–metal bonds in GaSe and InSe had the right sign and were 33% too small, but are too few for a test. No shift at a vacancy or a hydride was checked.", "series": "XPS shifts: oxygen vacancies in amorphous In₂O₃", "cell": {"name": "cell 6, site 127", "atoms_with_no_defect": "In72 O108", "side_Å": 13.45, "film's_density_g/cm³": 6.77}, "charge": "+2", "metals_about_the_vacant_site_in_the_perfect_film": "In3", "atoms_within_4_Å_of_the_defect_or_described_below,_by_their_numbers_in_this_cell,_xyz_in_Å": "the vacant site: 0.00 0.00 0.00; In 47: -1.92 -0.71 0.60; In 8: 0.12 2.13 0.66; O 118: -1.80 1.35 1.03; In 34: 2.48 -0.39 -0.19; O 133: -1.10 -2.16 -0.68; O 172: 2.09 1.52 0.59; O 139: -0.76 -1.82 2.00; O 117: 2.07 0.32 -2.12; O 83: 0.07 2.83 -1.27; O 137: 1.90 -2.42 -0.46; O 164: 2.37 -1.12 1.95; In 35: 0.12 -3.38 0.44; O 178: -3.48 -1.02 -0.80; In 70: 1.72 2.31 -2.41; In 51: 0.95 -2.01 3.26", "atoms": [{"line": "O 1s of atom 172", "is": "the most changed O within 4 Å", "neighbours_(and_how_many_O_each_metal_has)": "In at 2.06 Å (4 O), In at 2.10 Å (5 O), In at 2.21 Å (6 O)", "from_the_defect_Å": 2.65, "in_the_perfect_film": "In at 2.12 Å (6 O), In at 2.14 Å (6 O), In at 2.16 Å (5 O)", "moved_from_there_Å": 0.2, "initial-state_shift_in_r²SCAN_eV": 0.39, "of_which_the_change_from_the_perfect_film_eV": 0.9, "shift_with_the_hole_eV": {"r²SCAN": 0.29, "LAK": 0.33, "HSE06": 0.3}}, {"line": "In 3d of atom 8", "is": "the most changed metal within 4 Å", "neighbours": "O at 2.05, 2.06, 2.07 and 2.11 Å; nearest metal In at 3.32 Å", "from_the_defect_Å": 2.23, "in_the_perfect_film": "O at 2.05, 2.09, 2.10, 2.16 and 2.32 Å; nearest metal In at 3.17 Å", "moved_from_there_Å": 0.22, "initial-state_shift_in_r²SCAN_eV": 0.68, "of_which_the_change_from_the_perfect_film_eV": 0.84, "shift_with_the_hole_eV": {"r²SCAN": 0.67, "LAK": 0.66, "HSE06": 0.73}}], "other_atoms_within_4_Å": {"columns": "the atom (and its neighbours), its distance from the defect in Å, its initial-state shift in r²SCAN, and the change in that from the perfect film, in eV", "rows": ["In 47 (5 O, was 6 O) 2.13 -0.04 0.21", "O 118 (In4) 2.48 0.84 0.64", "In 34 (5 O, was 6 O) 2.52 0.28 0.68", "O 133 (In3, was In4) 2.52 -0.65 -0.02", "O 139 (In4) 2.81 -0.08 0.16", "O 117 (In3) 2.98 0.00 0.38", "O 83 (In3) 3.11 0.48 0.32", "O 137 (In4) 3.11 0.12 0.01", "O 164 (In4) 3.26 -0.34 0.10", "In 35 (6 O) 3.41 -0.34 -0.03", "O 178 (In4) 3.71 -0.17 -0.14", "In 70 (4 O) 3.76 -0.03 0.15", "In 51 (6 O) 3.95 -0.59 0.04"]}, "initial-state_shifts_in_r²SCAN_of_the_cell's_107_O": {"mean_change_from_the_perfect_film_of_the_9_within_4_Å_eV": 0.26, "greatest_eV": {"here": 0.84, "at_the_same_sites_in_the_perfect_film": 0.74}, "number_over_+0.8_eV": {"here": 1, "at_the_same_sites_in_the_perfect_film": 0}}, "rough_addition_to_the_shifts_beside_the_defect_if_it_were_alone,_with_no_background_or_free_carriers,_as_a_point_charge_in_the_film's_calculated_static_permittivity_eV": 0.31, "mean_seconds_for_one_hole_on_16_vCPUs,_with_the_last_two_starting_from_r²SCAN's_orbitals": {"the start in PBEsol": 276, "r²SCAN": 414, "LAK": 617, "HSE06": 2616}, "run_times": ["r²SCAN ground state, with core levels and field gradients, in VASP, 2 runs (179 to 180 atoms): 550 to 709 s each on 16 vCPUs (AMD EPYC).", "single points with a core hole in r²SCAN, then LAK, then HSE06, in VASP, 2 runs (179 atoms): 3,667 to 4,178 s each on 16 vCPUs (AMD EPYC).", "LAK ground state, with core levels and field gradients, in VASP (179 atoms): 684 s on 16 vCPUs (Intel Xeon).", "HSE06 ground state, with core levels and field gradients, in VASP (179 atoms): 2,848 s on 16 vCPUs (Intel Xeon)."]}